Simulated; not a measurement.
{"formula": "C10H10Cl2N2Si", "space_group": "P-1", "property": "relaxed structure and formation energy", "method": {"name": "r²SCAN+rVV10", "program": "dft", "known_error": "On molecular and organic crystals with hydrogen in our tests, none with a Hubbard U, it put 14 formation energies 0.1 eV per atom below their measured enthalpies, and made volumes 5% too small, on average. Its competing phases and elements may have used any of our builds. Put on one zero, their energies agreed within 0.13 meV per atom in nine of ten, but about one magnetic run in fifty ended in another state."}, "notes": ["The hull is built from a list of measured and predicted phases of these elements, in the same method. Most of those were relaxed by a learned potential and then loosely by DFT, which in a few left the potential's cell as it was.", "The formation energy leaves out zero-point energy, which matters with so much hydrogen.", "The cohesive energy is relative to free atoms, and not to free molecules.", "An organic compound can lie far above the hull and still keep, since its bonds change only over high barriers.", "The groups are judged by their atoms' distances, and leave out bonds to metals.", "A label such as N1 counts that element's sites, in the structure's order.", "The formation energy is relative to N₂ molecules, H₂ molecules, diamond Si, graphite and Cl₂ molecules.", "Our list of phases has no other structure of this formula, so none was compared.", "In a crystal of molecules, the gap in r²SCAN+rVV10 was typically 35 to 45% narrower than by G₀W₀ in our tests."], "values": {"formation_energy_eV_per_atom": -0.168, "energy_above_hull_meV_per_atom": 249, "cohesive_energy_eV_per_atom": 4.87, "band_gap_eV": 2.69, "gap_is_direct": false, "least_direct_gap_eV": 2.71, "density_g_per_cm3": 1.6, "volume_Å3_per_atom": 10.71, "magnetic_order": "none", "covalent_groups_of_non_metals_per_formula_unit": {"C10H10Cl2N2Si": 1}, "dimensions_of_bonding": 0, "is_polar": false, "nearest_neighbours_Å": {"H–C": 1.08, "N–C": 1.33, "H–Si": 1.49, "Si–Cl": 2.26}, "neighbours": {"N1 and N2": "2 C at 1.33 to 1.35 Å (120 to 121° apart) and 1 Si at 1.96 Å", "H1, H2, H3, H4, H5, H6, H8 and H10": "1 C at 1.08 to 1.09 Å", "H7 and H9": "1 Si at 1.49 to 1.50 Å", "Si": "2 H at 1.49 and 1.50 Å (102° apart), 2 N at 1.96 Å (N–Si–N 79°) and 2 Cl at 2.26 and 2.29 Å [SiH₂N₂Cl₂ octahedron, angles 79 to 102°]", "C1 and C5": "1 N at 1.35 Å and 2 C at 1.39 to 1.46 Å", "C2 and C10": "1 H at 1.08 to 1.09 Å, 1 N at 1.33 Å and 1 C at 1.38 to 1.39 Å (N–C–C 121°)", "C3, C4, C6, C7, C8 and C9": "1 H at 1.08 Å and 2 C at 1.38 to 1.39 Å (C–C–C 119°)", "Cl1 and Cl2": "1 Si at 2.26 to 2.29 Å"}, "lowest_mixture_of_other_formulas": [{"formula": "C", "share_of_atoms": 0.34}, {"formula": "CH4", "space_group": "I-43m", "share_of_atoms": 0.3, "formation_energy_eV_per_atom": -0.258, "structure_is_from": "the Materials Project"}, {"formula": "NH4Cl", "space_group": "P-43m", "share_of_atoms": 0.24, "formation_energy_eV_per_atom": -0.706, "structure_is_from": "the Materials Project"}, {"formula": "SiNCl", "space_group": "Pca2_1", "share_of_atoms": 0.12, "formation_energy_eV_per_atom": -1.423, "structure_is_from": "Alexandria"}], "energy_above_that_mixture_meV_per_atom": 249}, "structure": {"cell": {"a": 7.209, "b": 7.451, "c": 11.407, "alpha": 77.79, "beta": 78.04, "gamma": 64.4}, "sites": [["N", "2i", 0.1365, 0.2532, 0.3419], ["N", "2i", 0.3073, 0.2916, 0.1293], ["H", "2i", 0.051, 0.2333, 0.9038], ["H", "2i", 0.1467, 0.7563, 0.8889], ["H", "2i", 0.1521, 0.0592, 0.5009], ["H", "2i", 0.1888, 0.7116, 0.4004], ["H", "2i", 0.228, 0.2826, 0.7233], ["H", "2i", 0.3813, 0.3747, 0.5156], ["H", "2i", 0.4131, 0.9128, 0.37], ["H", "2i", 0.4455, 0.4371, 0.8396], ["H", "2i", 0.4302, 0.0481, 0.8284], ["H", "2i", 0.4553, 0.8558, 0.9975], ["Si", "2i", 0.3891, 0.064, 0.2587], ["C", "2i", 0.0367, 0.4339, 0.279], ["C", "2i", 0.0588, 0.2044, 0.4547], ["C", "2i", 0.0804, 0.6313, 0.0723], ["C", "2i", 0.1294, 0.6659, 0.4916], ["C", "2i", 0.1412, 0.4595, 0.1566], ["C", "2i", 0.15, 0.4277, 0.6719], ["C", "2i", 0.1906, 0.6248, 0.9568], ["C", "2i", 0.2353, 0.4801, 0.5561], ["C", "2i", 0.3564, 0.4476, 0.9288], ["C", "2i", 0.4124, 0.2837, 0.0182], ["Cl", "2i", 0.1819, 0.9507, 0.1955], ["Cl", "2i", 0.4255, 0.8009, 0.6812]], "relaxed_in": "r²SCAN+rVV10", "before_relaxation": {"source": "a measured one from the Crystallography Open Database", "space_group": "P-1", "cell": {"a": 7.459, "b": 7.617, "c": 11.483, "alpha": 77.31, "beta": 78.02, "gamma": 63.01}, "sites": [["N", "2i", 0.145, 0.2464, 0.342], ["N", "2i", 0.3058, 0.2926, 0.1311], ["H", "2i", 0.0362, 0.2521, 0.9025], ["H", "2i", 0.1426, 0.7448, 0.9036], ["H", "2i", 0.148, 0.071, 0.4996], ["H", "2i", 0.1675, 0.7145, 0.4125], ["H", "2i", 0.217, 0.3131, 0.7133], ["H", "2i", 0.351, 0.4045, 0.5197], ["H", "2i", 0.42, 0.909, 0.365], ["H", "2i", 0.4221, 0.4504, 0.8543], ["H", "2i", 0.433, 0.041, 0.83], ["H", "2i", 0.4744, 0.8271, 0.9982], ["Si", "2i", 0.3945, 0.0624, 0.2574], ["C", "2i", 0.0399, 0.4273, 0.2808], ["C", "2i", 0.0714, 0.1957, 0.4554], ["C", "2i", 0.0773, 0.6302, 0.076], ["C", "2i", 0.1151, 0.6762, 0.4916], ["C", "2i", 0.1391, 0.4573, 0.1589], ["C", "2i", 0.145, 0.4397, 0.6692], ["C", "2i", 0.1834, 0.6285, 0.9618], ["C", "2i", 0.2233, 0.4932, 0.5548], ["C", "2i", 0.3499, 0.4554, 0.933], ["C", "2i", 0.4092, 0.2905, 0.0204], ["Cl", "2i", 0.1969, 0.9541, 0.194], ["Cl", "2i", 0.433, 0.8018, 0.6831]]}}, "measured": ["Measured at 183 K: a = 7.459 Å, b = 7.617 Å, c = 11.483 Å, α = 77.31°, β = 78.02° and γ = 63.01° (Inorganic Chemistry, 2010; COD 4315125). The relaxed volume is 4.9% smaller. In the measured cell, the relaxed fractional coordinates put every atom but H within 0.13 Å of its measured place, and every H within 0.25 Å. A measured place of H is often rough, above all where it was found with X-rays, which hardly see H and put it too near the atom that it is bonded to."], "notes_on_the_results": {"notes": ["DFT reaches this structure both by itself and after a learned potential has taken the relaxation's first steps. No distortion of lower symmetry was looked for, except any that an order of spins or orbitals brings, so the crystal may be unstable against one.", "The strongest bonds, judged by their lengths, form separate H₁₀SiC₁₀N₂Cl₂ groups, and the shortest contact between those is H–H at 2.06 Å. Between atoms other than H it is C–C at 3.27 Å.", "No moments survive from a start with parallel spins.", "The band gap is indirect, from a point near k = (0.06, 0.17, 0.11) to the zone-boundary point k = (0, 0.5, 0). The least direct gap lies at the zone-boundary point k = (0, 0.5, 0). Here k is in the reciprocal axes of the conventional cell."]}, "run_times": {"relaxation_and_ground_state": ["The learned potential PET-MAD, first guess at the structure, which DFT may not use (50 atoms): 26 s on 4 vCPUs (Intel Xeon).", "r²SCAN+rVV10 single point, 2 runs (50 atoms, 18 k-points, spin-polarised): 11 to 14 s each on 16 vCPUs (AMD EPYC).", "r²SCAN+rVV10 relaxation, 4 runs (50 atoms): from 8 s (18 k-points, 2 steps) to 27 s (18 k-points, 10 steps) on 16 vCPUs (AMD EPYC), summing to 69 s.", "r²SCAN+rVV10 single point with band energies, 2 runs (50 atoms, 18 k-points): 13 s (bands at 38 k-points) and 23 s (bands at 89 k-points) on 16 vCPUs (AMD EPYC).", "Together these used 36 vCPU-minutes."]}}